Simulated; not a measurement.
{"subject": "A step of wet etching: the Si–B bond of Si(OH)₃–BH₃⁻, attacked in water by F⁻, with 3 further water molecules", "context": "The cluster is a free molecule that stands for one site of boron-doped silicon, with no lattice to hold it. The etchant is met in ammonium fluoride and buffered HF. Clusters and etchants are crossed systematically, so this needn't be a workable etch, and one step's rate isn't a film's etch rate.", "cluster_smiles": "O[Si:1](O)(O)[BH3-:2]", "etchant_smiles": "[F-:3]", "numbered_atoms": "1 is the centre, 2 leaves it, and 3 or an atom like it attacks. Protons on N, O, S and halogens are free to move, so the names are of the starting forms.", "total_charge": -2, "method": {"search": "A learned potential (OrbMol-v2), with a correction for the solvent that we fitted to DFT, searched at random for the complexes, intermediates and saddles, with protons passing directly or by way of the other molecules. It kept only paths on which the named etchant breaks the named bond, though a water may bind the centre too, and which leave the cluster's other bonds whole. So an attack by another of the molecules, on another bond or on a capping group may be faster. Most of that search ran on a quicker network that we taught to copy the potential, which then refined the lowest. All structures are closed shells, so no path by way of radicals, or of the solid's own electrons and holes, was searched.", "structures_and_vibrations": "B3LYP-D4 in PySCF, in a C-PCM continuum of water with SMD's radii (but at least 2 Å for metals), then converged the lowest candidates, followed each saddle downhill to both its ends by relaxations in short steps, and gave the vibrations, by differences of its forces. Its basis is def2-SVP on H to F, and def2-TZVP on heavier atoms without the main groups' f functions, with diffuse functions on N, chalcogens and halogens. Every structure, vibration and energy here is from DFT or beyond. ", "energies": "Final energies are single points by PySCF, in the def2-TZVPD basis with density fitting, in SMD's continuum of water at 25 °C, with SMD18's radii for Br and I and at least 2 Å for each metal. Elements past Kr have def2's scalar-relativistic core potentials, and there is no other relativity, no spin–orbit coupling and no counterpoise correction. The second continuum is C-PCM, with 1.2 times the van der Waals radii (1.32 Å for H, and at least 2.4 Å for metals) and no surface tensions. The values in a vacuum are on the same structures. There most ions with two or more negative charges don't bind their last electrons, which only the basis holds in. CCSD(T) is a composite estimate of its basis limit in a vacuum, with ωB97M-V's solvation energy added: Hartree–Fock in quadruple zeta, MP2's correlation extrapolated from triple and quadruple zeta (both by PySCF), and Psi4's DLPNO-CCSD(T) less its local MP2 in triple zeta, with its normal cut-offs, but for a tight one on pairs and looser ones on triples. The bases are jun-cc-pV(n+d)Z for H, B to F and Al to Cl, cc-pwCVnZ for the d block, and aug-cc-pwCVnZ less its highest diffuse shell for the heavier p block, with core potentials from Cu on. The d block's outer cores and the heavier p block's d shells are correlated, and other cores are frozen. On 14 small reactions of ours, the local approximation was 0.014 eV (0.6% of their mean size) from canonical CCSD(T) on average, and at most 0.04 eV (3%), and bound every complex a little too weakly. ωB97M-V was repeated in def2-QZVPPD, as a check of the basis. Psi4 repeated ωB97M-V as a second code, with PCMSolver's IEF-PCM on the same spheres, in the median of five tilings. It began from PySCF's orbitals in a small basis, and took from PySCF SMD's surface tensions and any core potentials' integrals.", "charges_and_bond_orders": "Charges, Wiberg's bond orders (both in intrinsic atomic orbitals) and frontier levels are ωB97M-V's in SMD. Atoms are numbered by their lines in that point's own structure, and angles are in degrees.", "free_energies": "A free energy adds to each method's energy the zero-point and thermal terms of a rigid rotor and harmonic oscillator, with Grimme's free-rotor entropy for soft modes, at 1 mol/L. Each state is the lowest arrangement that was found for it, with no symmetry number or entropy of conformers, so values are for one bond. Changes of conformer and of hydrogen bonds, the moves of protons away from an intermediate's centre or within the reactants' and products' complexes, and a metal's uptake of water are all taken to be fast.", "barriers_and_rates": "The barrier is the largest rise in free energy along the path, from the separate reactants, their complex, or any intermediate that is reached before that rise's top. B3LYP-D4, with estimated thermal terms, judges which minima off the path are so reached. But where such a minimum seemed deep enough to raise the barrier, and its way in lay within about 30 kJ/mol of that top, ωB97M-V at 25 °C settles it for all methods. Every method's barrier is along the path that is lowest by ωB97M-V, which needn't be its own lowest. Rates are Eyring's, with no tunnelling or recrossing. The continuum is that of pure water at 25 °C at every temperature, which is a rough stand-in for a hot or concentrated bath, and its own entropy is counted in the energy. Bringing molecules together costs a gas's entropy here, so a barrier from the separate reactants probably grows too fast with temperature, by roughly 15 kJ/mol in 100 K, and these rates give no reliable activation energy."}, "known_errors": "These calculations missed their check against measurements, in every method. On 31 measured rates of molecules in water, ωB97M-V's barriers are 13 kJ/mol (17%) off on average, which is over a hundredfold in rate. It orders 49 of 53 clearly different pairs of molecules' rates rightly, but its differences are about as far off as the measured ones are large. Against 19 etch rates of Si, Ge and their compounds, each taken as one site's barrier, it's 27 kJ/mol (30%) off, and orders only 16 of 21 clear pairs rightly, so it doesn't predict selectivities. Its 22 activation energies are 30 kJ/mol (51%) too low on average. No molecule tested an oxidation, fluoride's attack on Si, or any bond of Si or Ge but Si–O, and nothing tested HfO₂, ZrO₂, a low-k film or any III–V compound but AlN. In our own tests, three new searches in place of the one, with an earlier and less thorough way of following them up, moved 102 barriers by 4 kJ/mol (6%) on average, 13 of them by over 10, and by at most 26. Converging and vibrating the structures again in a triple-zeta basis on every atom moved 21 smaller cases' barriers by 1.2 kJ/mol (1.4%) on average, and by at most 4. The forces leave out the grid's response. Adding it, on a finer grid, moved 34 structures' free energies by 0.3 kJ/mol on average (0.4% of a typical barrier), and by at most 3.", "separate_reactants": {"about": "The zero of every level is the cluster alone at 1 mol/L, and the etchant together with its waters at 1 mol/L, each in the continuum.", "cluster": {"centre": "Si2", "centre's_charge": 1.61, "centre's_neighbours": [{"atoms": "Si2–B1", "group": "BH₃, which leaves", "length_ang": 1.974, "bond_order": 0.97, "charge": -0.82}, {"atoms": "Si2–O3", "group": "OH", "length_ang": 1.688, "bond_order": 0.71, "charge": -0.93, "hydrogen_bonds_accepted": 0, "angle_from_the_leaving_atom": 111}, {"atoms": "Si2–O4", "group": "OH", "length_ang": 1.681, "bond_order": 0.72, "charge": -0.93, "hydrogen_bonds_accepted": 0, "angle_from_the_leaving_atom": 114}, {"atoms": "Si2–O5", "group": "OH", "length_ang": 1.693, "bond_order": 0.69, "charge": -0.94, "hydrogen_bonds_accepted": 0, "angle_from_the_leaving_atom": 118}], "highest_filled_eV": -9.027, "lowest_empty_eV": 0.814}, "etchant_with_its_waters": {"molecules": "F⁻ + 3 H₂O", "highest_filled_eV": -11.043, "imaginary_modes_counted_as_real_per_cm": ["44i"]}}, "mechanism": "dissociative: the bond breaks before the new group binds", "lowest_path_found": [{"point": "the reactants' complex", "molecules": "BSiH₆O₃⁻ + F⁻ + 3 H₂O", "free_energy_at_25_C_kJ_per_mol": {"ωB97M-V": 33.4, "PBE0-D3(BJ)": 30.3, "r²SCAN-D4": 24.3, "LC-ωPBE-D3(BJ)": 39.2, "CCSD(T)": 36.2, "ωB97M-V in C-PCM": 26.7}, "energy_without_thermal_terms_by_ωB97M-V_kJ_per_mol": -45.3, "centre": "Si2", "centre's_charge": 1.59, "centre's_neighbours": [{"atoms": "Si2–B5", "group": "BH₃, which leaves", "length_ang": 1.978, "bond_order": 0.98, "charge": -0.82}, {"atoms": "Si2–O1", "group": "OH", "length_ang": 1.713, "bond_order": 0.64, "charge": -0.9, "hydrogen_bonds_accepted": 1, "angle_from_the_leaving_atom": 114}, {"atoms": "Si2–O3", "group": "OH", "length_ang": 1.68, "bond_order": 0.73, "charge": -0.95, "hydrogen_bonds_accepted": 0, "angle_from_the_leaving_atom": 113}, {"atoms": "Si2–O4", "group": "OH", "length_ang": 1.667, "bond_order": 0.76, "charge": -0.96, "hydrogen_bonds_accepted": 0, "angle_from_the_leaving_atom": 115}]}, {"point": "saddle 1", "what": "Between the two ends of its descents, H10 moves from F6 to B5.", "unstable_mode_per_cm": "370i", "that_mode_mostly_changes": ["F6–H10", "B5–H10"], "free_energy_at_25_C_kJ_per_mol": {"ωB97M-V": 153.5, "PBE0-D3(BJ)": 142.3, "r²SCAN-D4": 126.4, "LC-ωPBE-D3(BJ)": 153.7, "CCSD(T)": 157.3, "ωB97M-V in C-PCM": 153.9}, "energy_without_thermal_terms_by_ωB97M-V_kJ_per_mol": 83.1, "centre": "Si2", "centre's_charge": 1.62, "centre's_neighbours": [{"atoms": "Si2–B5", "group": "BH₃, which leaves", "length_ang": 2.016, "bond_order": 0.84, "charge": -0.69}, {"atoms": "Si2–O1", "group": "O", "length_ang": 1.608, "bond_order": 0.94, "charge": -1.1, "hydrogen_bonds_accepted": 2, "angle_from_the_leaving_atom": 118}, {"atoms": "Si2–O3", "group": "OH", "length_ang": 1.691, "bond_order": 0.67, "charge": -0.96, "hydrogen_bonds_accepted": 0, "angle_from_the_leaving_atom": 112}, {"atoms": "Si2–O4", "group": "OH", "length_ang": 1.694, "bond_order": 0.68, "charge": -0.93, "hydrogen_bonds_accepted": 0, "angle_from_the_leaving_atom": 102}], "other_changing_bonds": [{"atoms": "B5–H10", "length_ang": 1.518, "bond_order": 0.34}, {"atoms": "F6–H10", "length_ang": 1.482, "bond_order": 0.16}]}, {"point": "intermediate 1", "what": "an intermediate with the bond whole", "molecules": "BSiH₆O₃⁻ + F⁻ + 3 H₂O", "free_energy_at_25_C_kJ_per_mol": {"ωB97M-V": 55.2, "PBE0-D3(BJ)": 57.5, "r²SCAN-D4": 37.6, "LC-ωPBE-D3(BJ)": 65.3, "CCSD(T)": 55.1, "ωB97M-V in C-PCM": 52.4}, "energy_without_thermal_terms_by_ωB97M-V_kJ_per_mol": -15.5, "centre": "Si2", "centre's_charge": 1.83, "centre's_neighbours": [{"atoms": "Si2–B5", "group": "BH₄, which leaves", "length_ang": 2.557, "bond_order": 0.18, "charge": -0.36}, {"atoms": "Si2–O1", "group": "OH", "length_ang": 1.643, "bond_order": 0.74, "charge": -0.9, "hydrogen_bonds_accepted": 0, "angle_from_the_leaving_atom": 92}, {"atoms": "Si2–O3", "group": "OH", "length_ang": 1.628, "bond_order": 0.78, "charge": -0.96, "hydrogen_bonds_accepted": 0, "angle_from_the_leaving_atom": 119}, {"atoms": "Si2–O4", "group": "O", "length_ang": 1.565, "bond_order": 1.07, "charge": -1.1, "hydrogen_bonds_accepted": 2, "angle_from_the_leaving_atom": 102}]}, {"point": "saddle 2", "what": "Between the two ends of its descents, Si2–B5 goes from 2.59 to 2.68 Å, H11 moves from O3 to O9, H18 moves from O8 to O1 and H21 moves from O9 to O8.", "unstable_mode_per_cm": "926i", "that_mode_mostly_changes": ["O9–H21", "O8–H21"], "free_energy_at_25_C_kJ_per_mol": {"ωB97M-V": 90.1, "PBE0-D3(BJ)": 79.0, "r²SCAN-D4": 57.2, "LC-ωPBE-D3(BJ)": 92.0, "CCSD(T)": 95.2, "ωB97M-V in C-PCM": 77.5}, "energy_without_thermal_terms_by_ωB97M-V_kJ_per_mol": 38.8, "centre": "Si2", "centre's_charge": 1.88, "centre's_neighbours": [{"atoms": "Si2–B5", "group": "BH₄, which leaves", "length_ang": 2.493, "bond_order": 0.2, "charge": -0.34}, {"atoms": "Si2–O1", "group": "OH", "length_ang": 1.614, "bond_order": 0.81, "charge": -0.94, "hydrogen_bonds_accepted": 1, "angle_from_the_leaving_atom": 96}, {"atoms": "Si2–O3", "group": "OH", "length_ang": 1.617, "bond_order": 0.83, "charge": -0.96, "hydrogen_bonds_accepted": 0, "angle_from_the_leaving_atom": 122}, {"atoms": "Si2–O4", "group": "OH", "length_ang": 1.599, "bond_order": 0.87, "charge": -0.96, "hydrogen_bonds_accepted": 0, "angle_from_the_leaving_atom": 97}], "other_changing_bonds": [{"atoms": "O1–H18", "length_ang": 1.056, "bond_order": 0.6}, {"atoms": "O3–H11", "length_ang": 1.047, "bond_order": 0.61}, {"atoms": "O8–H18", "length_ang": 1.454, "bond_order": 0.24}, {"atoms": "O8–H21", "length_ang": 1.194, "bond_order": 0.45}, {"atoms": "O9–H11", "length_ang": 1.484, "bond_order": 0.23}, {"atoms": "O9–H21", "length_ang": 1.235, "bond_order": 0.42}]}, {"point": "intermediate 2", "what": "an intermediate with the bond broken and nothing in its place", "molecules": "SiH₂O₃ + BH₄⁻ + F⁻ + 3 H₂O", "free_energy_at_25_C_kJ_per_mol": {"ωB97M-V": 56.6, "PBE0-D3(BJ)": 57.9, "r²SCAN-D4": 38.3, "LC-ωPBE-D3(BJ)": 67.5, "CCSD(T)": 55.8, "ωB97M-V in C-PCM": 52.1}, "energy_without_thermal_terms_by_ωB97M-V_kJ_per_mol": -10.1, "centre": "Si2", "centre's_charge": 1.84, "centre's_neighbours": [{"atoms": "Si2–B5", "group": "BH₄, which leaves", "length_ang": 2.632, "bond_order": 0.17, "charge": -0.33}, {"atoms": "Si2–O1", "group": "OH", "length_ang": 1.642, "bond_order": 0.74, "charge": -0.91, "hydrogen_bonds_accepted": 0, "angle_from_the_leaving_atom": 93}, {"atoms": "Si2–O3", "group": "OH", "length_ang": 1.621, "bond_order": 0.79, "charge": -0.96, "hydrogen_bonds_accepted": 0, "angle_from_the_leaving_atom": 95}, {"atoms": "Si2–O4", "group": "O", "length_ang": 1.567, "bond_order": 1.07, "charge": -1.1, "hydrogen_bonds_accepted": 2, "angle_from_the_leaving_atom": 123}]}, {"point": "saddle 3", "what": "Between the two ends of its descents, Si2–F6 forms.", "unstable_mode_per_cm": "173i", "that_mode_mostly_changes": ["Si2–F6"], "free_energy_at_25_C_kJ_per_mol": {"ωB97M-V": 81.1, "PBE0-D3(BJ)": 89.5, "r²SCAN-D4": 65.7, "LC-ωPBE-D3(BJ)": 97.2, "CCSD(T)": 84.3, "ωB97M-V in C-PCM": 81.1}, "energy_without_thermal_terms_by_ωB97M-V_kJ_per_mol": 16.9, "centre": "Si2", "centre's_charge": 1.82, "centre's_neighbours": [{"atoms": "Si2–B5", "group": "BH₄, which leaves", "length_ang": 2.78, "bond_order": 0.13, "charge": -0.34}, {"atoms": "Si2–O1", "group": "OH", "length_ang": 1.642, "bond_order": 0.75, "charge": -0.93, "hydrogen_bonds_accepted": 0, "angle_from_the_leaving_atom": 86}, {"atoms": "Si2–O3", "group": "OH", "length_ang": 1.654, "bond_order": 0.72, "charge": -0.92, "hydrogen_bonds_accepted": 0, "angle_from_the_leaving_atom": 85}, {"atoms": "Si2–O4", "group": "O", "length_ang": 1.568, "bond_order": 1.08, "charge": -1.12, "hydrogen_bonds_accepted": 1, "angle_from_the_leaving_atom": 114}, {"atoms": "Si2–F6", "group": "F", "length_ang": 2.389, "bond_order": 0.16, "charge": -0.68, "hydrogen_bonds_accepted": 2, "angle_from_the_leaving_atom": 154}], "other_imaginary_modes_counted_as_real_per_cm": ["22i"]}, {"point": "the products' complex", "molecules": "SiH₂O₃F⁻ + BH₄⁻ + 3 H₂O", "free_energy_at_25_C_kJ_per_mol": {"ωB97M-V": -69.7, "PBE0-D3(BJ)": -62.6, "r²SCAN-D4": -80.6, "LC-ωPBE-D3(BJ)": -55.3, "CCSD(T)": -71.6, "ωB97M-V in C-PCM": -76.1}, "energy_without_thermal_terms_by_ωB97M-V_kJ_per_mol": -131.8, "centre": "Si2", "centre's_charge": 1.92, "centre's_neighbours": [{"atoms": "Si2–B5", "group": "BH₄, which leaves", "length_ang": 4.145, "bond_order": 0, "charge": -0.58}, {"atoms": "Si2–O1", "group": "OH", "length_ang": 1.641, "bond_order": 0.74, "charge": -0.95, "hydrogen_bonds_accepted": 0}, {"atoms": "Si2–O3", "group": "OH", "length_ang": 1.646, "bond_order": 0.73, "charge": -0.93, "hydrogen_bonds_accepted": 0}, {"atoms": "Si2–O4", "group": "O", "length_ang": 1.577, "bond_order": 0.99, "charge": -1.09, "hydrogen_bonds_accepted": 2}, {"atoms": "Si2–F6", "group": "F", "length_ang": 1.643, "bond_order": 0.57, "charge": -0.62, "hydrogen_bonds_accepted": 0}], "imaginary_modes_counted_as_real_per_cm": ["17i"]}], "barrier": {"at_25_C_kJ_per_mol": {"ωB97M-V": 153.5, "PBE0-D3(BJ)": 142.3, "r²SCAN-D4": 126.4, "LC-ωPBE-D3(BJ)": 153.7, "CCSD(T)": 157.3, "ωB97M-V in C-PCM": 153.9}, "range_over_the_methods_kJ_per_mol": 30.9, "that_range_as_percent_of_ωB97M-V's_barrier": 20, "by_ωB97M-V_it_runs": "from the separate reactants to saddle 1", "its_parts_by_ωB97M-V_kJ_per_mol": {"energy_in_a_vacuum": 310.0, "the_continuum": -226.9, "zero_point_energy": 8.5, "thermal_enthalpy": -7.4, "minus_T_times_entropy": 69.2}, "the_same_rise_by_the_structures'_B3LYP-D4_kJ_per_mol": 138.1, "the_same_rise_in_repeats_kJ_per_mol": {"ωB97M-V/def2-QZVPPD": 157.6, "ωB97M-V by Psi4": 153.4}}, "rates": [{"celsius": 25, "barrier_by_ωB97M-V_kJ_per_mol": 153.5, "log10_of_the_rate_per_second_with_1_mol_per_L_of_etchant": {"ωB97M-V": -14.1, "PBE0-D3(BJ)": -12.1, "r²SCAN-D4": -9.4, "LC-ωPBE-D3(BJ)": -14.1, "CCSD(T)": -14.8, "ωB97M-V in C-PCM": -14.2}, "log10_of_the_dilute_rate_constant_from_the_separate_reactants_by_ωB97M-V_L_per_mol_s": -14.1}, {"celsius": 80, "barrier_by_ωB97M-V_kJ_per_mol": 165.8, "log10_of_the_rate_per_second_with_1_mol_per_L_of_etchant": {"ωB97M-V": -11.7, "PBE0-D3(BJ)": -10.0, "r²SCAN-D4": -7.7, "LC-ωPBE-D3(BJ)": -11.7, "CCSD(T)": -12.2, "ωB97M-V in C-PCM": -11.7}}], "another_path": {"mechanism": "direct: no adduct of the new group was found to lie on the path", "points": ["the reactants' complex", "saddle 1", "intermediate 1", {"point": "saddle 4", "what": "Between the two ends of its descents, Si2–F6 forms and Si2–B5 breaks.", "unstable_mode_per_cm": "196i", "that_mode_mostly_changes": ["Si2–F6"], "free_energy_at_25_C_kJ_per_mol": {"ωB97M-V": 97.9, "PBE0-D3(BJ)": 107.8, "r²SCAN-D4": 86.4, "LC-ωPBE-D3(BJ)": 109.4, "CCSD(T)": 101.6, "ωB97M-V in C-PCM": 101.5}, "energy_without_thermal_terms_by_ωB97M-V_kJ_per_mol": 42.0, "centre": "Si2", "centre's_charge": 1.83, "centre's_neighbours": [{"atoms": "Si2–B5", "group": "BH₄, which leaves", "length_ang": 2.528, "bond_order": 0.2, "charge": -0.35}, {"atoms": "Si2–O1", "group": "O", "length_ang": 1.596, "bond_order": 0.92, "charge": -1.1, "hydrogen_bonds_accepted": 2, "angle_from_the_leaving_atom": 92}, {"atoms": "Si2–O3", "group": "OH", "length_ang": 1.667, "bond_order": 0.72, "charge": -0.92, "hydrogen_bonds_accepted": 0, "angle_from_the_leaving_atom": 128}, {"atoms": "Si2–O4", "group": "OH", "length_ang": 1.663, "bond_order": 0.72, "charge": -0.92, "hydrogen_bonds_accepted": 0, "angle_from_the_leaving_atom": 105}, {"atoms": "Si2–F6", "group": "F", "length_ang": 2.186, "bond_order": 0.22, "charge": -0.71, "hydrogen_bonds_accepted": 1, "angle_from_the_leaving_atom": 80}]}, "the products' complex"], "barrier_at_25_C_kJ_per_mol": {"ωB97M-V": 153.5, "PBE0-D3(BJ)": 142.3, "r²SCAN-D4": 126.4, "LC-ωPBE-D3(BJ)": 153.7, "CCSD(T)": 157.3, "ωB97M-V in C-PCM": 153.9}}, "a_third_path": {"mechanism": "dissociative: the bond breaks before the new group binds", "points": ["the reactants' complex", {"point": "saddle 5", "what": "Between the two ends of its descents, Si2–B5 breaks and H10 moves from F6 to B5.", "unstable_mode_per_cm": "482i", "that_mode_mostly_changes": ["F6–H10", "B5–H10"], "free_energy_at_25_C_kJ_per_mol": {"ωB97M-V": 155.5, "PBE0-D3(BJ)": 144.9, "r²SCAN-D4": 131.7, "LC-ωPBE-D3(BJ)": 155.4, "CCSD(T)": 157.8, "ωB97M-V in C-PCM": 163.2}, "energy_without_thermal_terms_by_ωB97M-V_kJ_per_mol": 97.6, "centre": "Si2", "centre's_charge": 1.61, "centre's_neighbours": [{"atoms": "Si2–B5", "group": "BH₃, which leaves", "length_ang": 2.017, "bond_order": 0.86, "charge": -0.72}, {"atoms": "Si2–O1", "group": "O", "length_ang": 1.601, "bond_order": 0.98, "charge": -1.16, "hydrogen_bonds_accepted": 1, "angle_from_the_leaving_atom": 118}, {"atoms": "Si2–O3", "group": "OH", "length_ang": 1.7, "bond_order": 0.65, "charge": -0.94, "hydrogen_bonds_accepted": 0, "angle_from_the_leaving_atom": 109}, {"atoms": "Si2–O4", "group": "OH", "length_ang": 1.703, "bond_order": 0.66, "charge": -0.96, "hydrogen_bonds_accepted": 0, "angle_from_the_leaving_atom": 110}], "other_changing_bonds": [{"atoms": "B5–H10", "length_ang": 1.613, "bond_order": 0.27}, {"atoms": "F6–H10", "length_ang": 1.338, "bond_order": 0.25}]}, "intermediate 2", "saddle 3", "the products' complex"], "barrier_at_25_C_kJ_per_mol": {"ωB97M-V": 155.5, "PBE0-D3(BJ)": 144.9, "r²SCAN-D4": 131.7, "LC-ωPBE-D3(BJ)": 155.4, "CCSD(T)": 157.8, "ωB97M-V in C-PCM": 163.2}}, "net_reaction": {"about": "That bond's reaction with the neutral reagent, between separate molecules in the continuum with no explicit water, each at 1 mol/L but for water, which is pure. Against eight measured equilibria, ωB97M-V's net reactions are 28 kJ/mol (109%) too favourable for the four in which HF replaces a borate's OH, and 6 (47%) off on average for the rest. Against the NBS tables (Wagman et al., J. Phys. Chem. Ref. Data 11, Suppl. 2, 1982), ωB97M-V in SMD hydrates a lone HF 14 kJ/mol (43%) too weakly, and a water 4 kJ/mol (16%) too strongly, which by itself makes the side with HF too high.", "smiles": "F + [BH3-][Si](O)(O)O >> O[Si](O)(O)F + [BH4-]", "free_energy_at_25_C_kJ_per_mol": {"ωB97M-V": -143.2, "PBE0-D3(BJ)": -131.3, "r²SCAN-D4": -148.8, "LC-ωPBE-D3(BJ)": -135.6, "CCSD(T)": -143.8, "ωB97M-V in C-PCM": -142.3}, "energy_without_thermal_terms_by_ωB97M-V_kJ_per_mol": -135.2}, "other_saddles_or_held_points": {"about": "These are the structures' own B3LYP-D4 energies, with no thermal terms, above the reactants' complex. None is on the paths above.", "list": [{"between": ["the products' complex", "a side reaction's product"], "is_a_saddle": true, "energy_kJ_per_mol": 72.4, "changing_bonds_ang": ["Si–F 2.46", "Si–H 1.61", "B–H 1.32"]}, {"between": ["the reactants' complex", "an adduct"], "is_a_saddle": true, "energy_kJ_per_mol": 76.6, "changing_bonds_ang": ["Si–F 2.11"]}, {"between": ["intermediate 1", "an intermediate with the bond whole"], "is_a_saddle": true, "energy_kJ_per_mol": 117.7, "changing_bonds_ang": ["O–H 2.39"]}]}, "starts_in_the_search": 7985, "doubts": ["With a charge of -2, the continuum's errors are likely to be much larger than usual."], "series": ["Si(OH)₃ bound to a dopant, in which what changes is the group that leaves", "Si(OH)₃–BH₃⁻ with each etchant"], "structures_ang": {"the separate cluster": ["B 0.591 -0.943 -1.262", "Si -0.087 0.085 0.281", "O 1.017 1.266 0.770", "O -0.433 -0.864 1.625", "O -1.554 0.910 0.102", "H 1.675 -1.460 -0.970", "H 0.741 -0.168 -2.215", "H -0.230 -1.818 -1.562", "H 0.731 1.865 1.477", "H -0.866 -0.428 2.375", "H -1.585 1.555 -0.620"], "the reactants' complex": ["O -0.476 -0.774 1.414", "Si -0.030 0.874 1.281", "O 1.428 0.863 0.446", "O -1.209 1.435 0.244", "B 0.090 1.832 3.007", "F -1.365 0.315 -2.119", "O -1.515 -1.989 -0.849", "O 0.990 -2.697 -1.901", "O 1.173 0.093 -2.224", "H 0.118 -1.322 1.948", "H 1.405 0.577 -0.497", "H -1.288 1.019 -0.658", "H 0.439 3.005 2.820", "H 0.925 1.262 3.724", "H -1.016 1.806 3.562", "H -1.538 -1.162 -1.400", "H -1.182 -1.655 0.016", "H 0.088 -2.589 -1.519", "H 1.234 -1.771 -2.111", "H 1.555 0.658 -2.911", "H 0.175 0.219 -2.275"], "saddle 1": ["O -0.585 -1.185 -0.739", "Si 0.901 -0.571 -0.785", "O 0.869 0.994 -1.425", "O 1.849 -1.388 -1.927", "B 2.045 -0.702 0.869", "F -0.088 1.054 1.953", "O -1.180 2.370 -0.024", "O -2.631 0.315 -1.241", "O -1.548 -1.197 1.753", "H 1.105 0.262 1.571", "H 0.200 1.580 -1.009", "H 1.398 -1.575 -2.765", "H 2.010 -1.820 1.356", "H 1.926 0.012 1.945", "H 3.166 -0.303 0.598", "H -0.816 1.901 0.774", "H -1.809 1.726 -0.424", "H -1.818 -0.290 -1.100", "H -2.670 0.471 -2.196", "H -1.222 -1.299 0.812", "H -1.104 -0.356 2.004"], "intermediate 1": ["O -0.413 2.499 -1.679", "Si -0.137 1.264 -0.631", "O 1.476 1.327 -0.420", "O -1.063 1.075 0.617", "B -1.097 -0.446 -2.270", "F 2.407 -0.061 1.465", "O 1.207 -2.292 0.932", "O 0.452 1.045 2.930", "O -1.473 -1.519 1.373", "H -1.328 2.646 -1.958", "H 1.876 0.770 0.328", "H -1.393 -0.570 1.099", "H -2.077 0.242 -2.050", "H -1.224 -1.606 -1.919", "H -0.600 -0.274 -3.370", "H 1.289 -2.411 -0.025", "H 1.699 -1.444 1.129", "H -0.108 -0.117 -1.473", "H 1.240 0.621 2.514", "H -0.171 1.111 2.165", "H -0.561 -1.861 1.242"], "saddle 2": ["O -0.118 0.065 0.866", "Si -0.416 -0.400 -0.650", "O 0.154 -1.867 -1.019", "O -1.929 -0.258 -1.149", "B 0.456 1.668 -1.735", "F -3.426 1.481 -0.380", "O -2.145 1.769 1.907", "O 1.784 -1.045 2.068", "O 2.166 -2.654 0.294", "H 1.475 -1.523 2.852", "H 1.012 -2.207 -0.525", "H -2.572 0.515 -0.827", "H 1.578 1.995 -1.392", "H -0.422 2.084 -1.007", "H 0.204 1.764 -2.922", "H -2.689 1.719 1.077", "H -1.374 1.206 1.690", "H 0.664 -0.387 1.414", "H 0.578 0.365 -1.644", "H 2.997 -2.430 -0.149", "H 2.025 -1.862 1.232"], "intermediate 2": ["O 0.115 2.117 -1.673", "Si -0.161 1.107 -0.408", "O 1.229 0.432 0.081", "O -1.429 0.205 -0.595", "B -0.069 3.077 1.335", "F 1.145 -1.788 1.244", "O 0.996 -3.325 -0.834", "O -1.524 -1.632 1.456", "O -1.062 -1.966 -2.212", "H 0.906 2.676 -1.646", "H 1.200 -0.462 0.571", "H -1.210 -1.170 -1.639", "H 1.006 3.254 0.794", "H 0.006 2.710 2.495", "H -0.899 3.940 1.102", "H 1.837 -3.246 -1.306", "H 1.098 -2.748 -0.023", "H -0.681 2.026 0.813", "H -0.549 -1.779 1.478", "H -1.613 -0.968 0.728", "H -0.342 -2.458 -1.759"], "saddle 3": ["O 0.289 1.353 -1.416", "Si 0.195 0.603 0.042", "O -1.295 0.603 0.760", "O 1.313 -0.397 0.497", "B 0.450 3.139 1.152", "F -0.947 -1.124 -1.149", "O -1.079 -3.255 0.396", "O -0.007 -0.537 -3.436", "O 0.782 -2.246 2.259", "H 0.242 0.777 -2.214", "H -1.840 -0.099 0.362", "H 1.017 -1.518 1.594", "H 1.502 3.691 0.855", "H 0.213 3.120 2.354", "H -0.499 3.481 0.467", "H -1.041 -2.478 -0.219", "H -0.444 -3.011 1.104", "H 0.745 1.894 0.917", "H -0.456 -0.908 -2.621", "H -0.725 -0.310 -4.046", "H 1.585 -2.781 2.344"], "the products' complex": ["O 1.427 1.307 1.666", "Si 0.708 0.029 0.928", "O -0.644 -0.222 1.833", "O 0.506 0.146 -0.632", "B -2.323 -2.786 0.664", "F 1.677 -1.255 1.261", "O 2.919 2.939 0.070", "O 1.746 1.871 -2.125", "O -1.828 -0.491 -1.746", "H 1.981 1.911 1.110", "H -1.227 -0.965 1.563", "H 1.238 1.194 -1.564", "H -1.100 -2.748 0.488", "H -2.907 -2.631 -0.421", "H -2.673 -1.881 1.439", "H 2.670 3.869 0.184", "H 2.518 2.665 -0.797", "H 1.066 2.431 -2.527", "H -2.645 -3.879 1.148", "H -2.154 -1.246 -1.220", "H -0.954 -0.257 -1.319"], "saddle 4": ["O 0.305 1.584 -0.583", "Si 0.213 -0.005 -0.474", "O 0.516 -0.547 -2.021", "O -1.300 -0.298 0.149", "B 1.769 -0.027 1.520", "F 0.357 -2.156 -0.111", "O -0.335 3.114 1.432", "O -1.195 2.818 -2.337", "O -1.363 -4.039 -0.615", "H -0.629 2.321 -1.660", "H 0.552 -1.517 -2.039", "H -1.441 -1.242 0.317", "H 0.695 0.191 2.050", "H 1.611 -0.341 0.263", "H 2.297 -1.058 1.904", "H -0.080 2.494 0.671", "H 0.012 2.677 2.223", "H -2.098 2.753 -1.996", "H 2.496 0.950 1.461", "H -1.678 -4.346 0.247", "H -0.703 -3.324 -0.404"], "saddle 5": ["O -0.824 -1.987 -1.071", "Si 0.490 -1.090 -0.893", "O 1.612 -1.650 -2.041", "O 0.220 0.506 -1.423", "B 1.367 -1.069 0.924", "F -0.172 1.313 1.218", "O -2.856 1.081 0.824", "O -3.100 -0.835 -1.160", "O 2.064 2.781 0.937", "H 0.393 0.117 1.420", "H 2.456 -1.174 -2.046", "H -0.002 1.074 -0.662", "H 1.420 -2.202 1.386", "H 0.690 -0.625 1.947", "H 2.445 -0.490 0.962", "H -1.889 1.168 0.972", "H -2.941 0.411 0.103", "H -2.170 -1.292 -1.149", "H -3.164 -0.411 -2.028", "H 1.232 2.267 1.052", "H 2.728 2.107 0.729"]}, "run_times": ["search by a learned potential (OrbMol-v2) plus a model of solvation, 3 runs (10 to 21 atoms): 73 to 1,524 s each on 16 vCPUs (AMD EPYC, Intel Xeon).", "convergence of saddles, with the descents to their ends, by B3LYP-D4 in C-PCM water, in PySCF, 11 runs (21 atoms): 49 to 1,527 s each on 8 vCPUs (AMD EPYC, Intel Xeon).", "relaxation of the lowest candidates by B3LYP-D4 in C-PCM water, in PySCF, 4 runs (21 atoms): 233 to 285 s each on 8 vCPUs (AMD EPYC).", "vibrations by B3LYP-D4 in C-PCM water, in PySCF, 9 runs (21 atoms): 310 to 457 s each on 16 vCPUs (AMD EPYC, Intel Xeon).", "def2-TZVPD single points in PySCF, in four functionals in SMD water, and in ωB97M-V also in C-PCM and a vacuum, 16 runs (2 to 21 atoms): 11 to 494 s each on 4 vCPUs (AMD EPYC, Intel Xeon).", "relaxation of the lowest candidates by B3LYP-D4 in C-PCM water, in PySCF, 5 runs (2 to 11 atoms): 12 to 149 s each on 4 vCPUs (AMD EPYC, Intel Xeon).", "vibrations by B3LYP-D4 in C-PCM water, in PySCF, 5 runs (2 to 11 atoms): 7 to 183 s each on 4 vCPUs (AMD EPYC, Intel Xeon).", "search by a learned potential (OrbMol-v2) plus a model of solvation, 3 runs (2 to 8 atoms): 11 to 142 s each on 4 vCPUs (AMD EPYC).", "ωB97M-V/def2-QZVPPD single point in SMD water, in PySCF, 9 runs (21 atoms): 163 to 357 s each on 8 vCPUs (AMD EPYC, Intel Xeon).", "ωB97M-V/def2-QZVPPD single point in SMD water, in PySCF, 2 runs (10 to 11 atoms): 50 to 72 s each on 4 vCPUs (AMD EPYC)."]}